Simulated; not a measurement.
{"formula": "NdDyH2I4", "space_group": "P-6m2", "property": "relaxed structure and formation energy", "method": {"name": "r²SCAN+rVV10", "program": "our DFT code", "known_error": "On layered crystals in our tests, it missed measured formation enthalpies by 0.08 eV per atom and volumes by 1.9% on average. Its competing phases and elements may have used any of our builds. Put on one zero, their energies agreed within 0.13 meV per atom in nine of ten, but about one magnetic run in fifty ended in another state."}, "notes": ["A learned potential took the relaxation's first steps, and DFT finished it. No distortion of lower symmetry was looked for, except any that an order of spins or orbitals brings, so the crystal may be unstable against one.", "The values with spin–orbit coupling rest on a further run, with no atom moved. All the others leave it out. In our tests on six compounds, our DFT code and VASP differed by 0.01 eV per atom on average in the coupling's effect on the formation energy.", "The hull is built from a list of measured and predicted phases of these elements, in the same method. Most of those were relaxed by a learned potential and then loosely by DFT, which in a few left the potential's cell as it was.", "The formation energy leaves out zero-point energy, which matters with so much hydrogen.", "A label such as H1 counts that element's sites, in the structure's order.", "Our list of phases has no other structure of this formula, so none was compared.", "Nd and Dy are calculated as trivalent, with their 4f electrons held in the core, so those moments and levels are left out. Their PAW files are pslibrary's, regenerated with an added f projector that was set by agreement with VASP.", "Holding 4f in the core leaves false steps in formation energy from one lanthanide to the next. The energy above the hull mostly cancels these steps. A frozen 4f shell overstates the lanthanides' contraction. In our r²SCAN tests against measured cells, insulators' volumes were typically 2% too large with Pr or Nd and 1 to 2% too small with Dy to Tm, against 0.5% too large with Y, La or Lu.", "The gap in r²SCAN+rVV10 is usually too narrow, but the 4f levels that are left out, above all Pr's and Tb's, can really lie inside a wide gap, and make the real one narrower still.", "With spin–orbit coupling a gap in r²SCAN+rVV10 is usually too narrow, so it needn't be nearer the real one than the gap without.", "Its values with spin–orbit coupling are our DFT code's without it, plus the changes that VASP finds in r²SCAN, since our DFT code can't add it with our PAW files that hold 4f electrons in the core."], "values": {"formation_energy_eV_per_atom": -1.417, "energy_above_hull_meV_per_atom": 6, "band_gap_eV": 3.09, "gap_is_direct": false, "least_direct_gap_eV": 3.31, "density_g_per_cm3": 6.19, "volume_Å3_per_atom": 27.38, "magnetic_order_without_4f_moments": "none", "formation_energy_with_spin_orbit_eV_per_atom": -1.4, "band_gap_with_spin_orbit_eV": 2.95, "least_direct_gap_with_spin_orbit_eV": 3.19, "dimensions_of_bonding": 2, "is_polar": false, "nearest_neighbours_Å": {"Dy–H": 2.33, "Nd–H": 2.33, "Dy–I": 3.13, "Nd–I": 3.2}, "neighbours": {"Nd": "3 H at 2.33 Å and 6 I at 3.20 Å [NdH₃I₆ tricapped trigonal prism]", "Dy": "3 H at 2.33 Å and 6 I at 3.13 Å", "H1": "3 Nd at 2.33 Å", "H2": "3 Dy at 2.33 Å", "I1": "3 Dy at 3.13 Å", "I2": "3 Nd at 3.20 Å"}, "lowest_mixture_of_other_formulas": [{"formula": "DyHI2", "space_group": "P6_3/mmc", "share_of_atoms": 0.5, "formation_energy_eV_per_atom": -1.402, "structure_is_from": "OQMD"}, {"formula": "NdHI2", "space_group": "P6_3/mmc", "share_of_atoms": 0.5, "formation_energy_eV_per_atom": -1.443, "structure_is_from": "OQMD"}], "energy_above_that_mixture_meV_per_atom": 6}, "structure": {"cell": {"a": 4.042, "c": 15.484}, "sites": [["Nd", "1a", 0, 0, 0], ["Dy", "1b", 0, 0, 0.5], ["H", "1c", "1/3", "2/3", 0], ["H", "1f", "2/3", "1/3", 0.5], ["I", "2h", "1/3", "2/3", 0.3656], ["I", "2i", "2/3", "1/3", 0.1412]], "relaxed_in": "r²SCAN+rVV10", "before_relaxation": {"source": "a calculated one from the Open Quantum Materials Database", "space_group": "P-6m2", "cell": {"a": 4.066, "c": 16.678}, "sites": [["Nd", "1a", 0, 0, 0], ["Dy", "1b", 0, 0, 0.5], ["H", "1c", "1/3", "2/3", 0], ["H", "1f", "2/3", "1/3", 0.5], ["I", "2h", "1/3", "2/3", 0.3747], ["I", "2i", "2/3", "1/3", 0.1314]]}}, "notes_on_the_results": {"notes": ["Through its 3 H and 6 I, Nd shares faces with 6 Nd. Through its 3 H and 6 I, Dy shares faces with 6 Dy.", "The strongest bonds, judged by their lengths, form layers, and the shortest contact between those is I–I at 4.19 Å.", "The formation energy is relative to double hcp Nd, hcp Dy (taken without spin, though weak 5d moments would lower that metal by about 20 meV per atom in r²SCAN with 4f frozen), H₂ molecules and solid I₂.", "No moments survive from a start with parallel spins.", "The band gap is indirect, from a point near k = (0.03, 0.01, 0) to a point near k = (0.14, 0.11, 0). The least direct gap lies at a point near k = (0.1, 0, 0). Here k is in the reciprocal axes of the conventional cell.", "In VASP's r²SCAN, the gap with spin–orbit coupling is 2.97 eV, against 3.12 eV without it. Its band edges weren't searched for again with spin–orbit coupling, so its gap with that may be too wide."]}, "run_times": {"relaxation_and_ground_state": ["The learned potential PET-OMat, first guess at the structure, which DFT may not use (8 atoms): 9 s on 4 vCPUs (AMD EPYC).", "Our DFT code, r²SCAN+rVV10 single point (8 atoms, 72 k-points, spin-polarised): 42 s on 4 vCPUs (Intel Xeon).", "Our DFT code, r²SCAN+rVV10 relaxation, 2 runs (8 atoms, 72 k-points): 18 s (2 steps) and 37 s (6 steps) on 4 vCPUs (Intel Xeon).", "Our DFT code, r²SCAN+rVV10 relaxation (8 atoms, 243 k-points, 4 steps): 8 s on 16 vCPUs (Intel Xeon).", "Our DFT code, r²SCAN+rVV10 single point with band energies, 3 runs (8 atoms, 72 k-points): from 16 s (bands at 23 k-points) to 33 s (bands at 47 k-points) on 4 vCPUs (Intel Xeon), summing to 65 s."]}}